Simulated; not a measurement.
{"formula": "Ge2MoO6", "space_group": "C2/c", "property": "relaxed structure and formation energy", "method": {"name": "r²SCAN+U (U = 2.7 eV on Mo)", "program": "dft", "known_error": "On oxides and halides with a U in our tests, it missed measured formation enthalpies by 0.03 eV per atom and volumes by 1% on average. Its competing phases and elements may have used one too. Put on one zero, their energies agreed within 0.13 meV per atom in nine of ten, but about one magnetic run in fifty ended in another state."}, "notes": ["The hull is built from a list of measured and predicted phases of these elements, in the same method. Most of those were relaxed by a learned potential and then loosely by DFT, which in a few left the potential's cell as it was.", "The energies of the metals with a U, and of O₂, F₂ and Cl₂, each have a shift that is fitted to measured formation enthalpies.", "A label such as O1 counts that element's sites, in the structure's order.", "The formation energy is relative to diamond Ge, Mo's fitted energy and O₂'s fitted energy.", "The gap in r²SCAN+U may be too narrow, but a U on Mo or W can also open a gap in a crystal that is really a metal.", "r²SCAN+U can choose the wrong magnetic order, or give one to a crystal that really has none."], "caution": "Some of these results are doubtful; see the notes after them.", "structure": {"cell": {"a": 9.91, "b": 9.035, "c": 5.649, "beta": 109.71}, "sites": [["Ge", "8f", 0.1961, 0.0879, 0.2373], ["Mo", "4e", 0, 0.4077, 0.25], ["O", "8f", 0.1138, 0.4272, 0.6428], ["O", "8f", 0.1308, 0.0087, 0.4571], ["O", "8f", 0.1357, 0.2683, 0.1957]], "relaxed_in": "r²SCAN+U (U = 2.7 eV on Mo)", "before_relaxation": {"source": "a calculated one from the Alexandria database", "space_group": "C2/c", "cell": {"a": 10.11, "b": 9.181, "c": 5.724, "beta": 109.64}, "sites": [["Ge", "8f", 0.1969, 0.0868, 0.2395], ["Mo", "4e", 0, 0.4072, 0.25], ["O", "8f", 0.1141, 0.4295, 0.6424], ["O", "8f", 0.1311, 0.0003, 0.4513], ["O", "8f", 0.1381, 0.2663, 0.2068]]}}, "values": {"formation_energy_eV_per_atom": -1.853, "energy_above_hull_meV_per_atom": 109, "band_gap_eV": 1.42, "gap_is_direct": false, "least_direct_gap_eV": 1.43, "density_g_per_cm3": 4.7, "volume_Å3_per_atom": 13.22, "magnetic_order": "ferromagnetic", "kind_of_order_is_decided_in_this_method": true, "net_moment_μB_per_formula_unit": 2.0, "dimensions_of_bonding": 3, "is_polar": false, "nearest_neighbours_Å": {"Ge–O": 1.73, "Mo–O": 1.94}, "neighbours": {"Ge": "4 O (2 at 1.73, 1 at 1.74 and 1 at 1.78 Å) [GeO₄ tetrahedron, angles 107 to 113°]", "Mo": "6 O (2 at 1.94, 2 at 2.08 and 2 at 2.13 Å) [MoO₆ octahedron, angles 78 to 99°]", "O1": "1 Ge at 1.78 Å and 2 Mo at 2.08 and 2.13 Å", "O2": "2 Ge at 1.73 and 1.74 Å (138° apart)", "O3": "1 Ge at 1.73 Å and 1 Mo at 1.94 Å (Ge–O–Mo 145°)"}, "shortest_distances_of_other_pairs_Å": {"Ge–Ge": 3.24, "Mo–Mo": 3.28, "Ge–Mo": 3.4}, "lowest_mixture_of_other_formulas": [{"formula": "GeO2", "space_group": "P4_2/mnm", "share_of_atoms": 0.667, "formation_energy_eV_per_atom": -1.917, "structure_is_from": "the Materials Project"}, {"formula": "MoO2", "space_group": "P4_2/mnm", "share_of_atoms": 0.333, "formation_energy_eV_per_atom": -2.052, "structure_is_from": "the Materials Project"}], "energy_above_that_mixture_meV_per_atom": 109}, "notes_on_the_results": {"notes": ["DFT reaches this structure both by itself and after a learned potential has taken the relaxation's first steps. No distortion of lower symmetry was looked for, except any that an order of spins or orbitals brings, so the crystal may be unstable against one.", "Through its 4 O, Ge shares corners with 2 Ge (Ge–O–Ge 138°) and 3 Mo. Through its 6 O, Mo shares edges with 2 Mo, and corners with 6 Ge.", "Another structure of this formula, one from the Materials Project in space group P2_1/c, lies 3 meV per atom below the crystal, which counts as a tie, and its volume is about 2% smaller.", "Occupations of the d shells' natural orbitals, out of 1 for each spin, with U = 2.7 eV on Mo: Mo, majority 0.98 × 2, 0.36, 0.31, 0.27 and minority 0.32, 0.29, 0.20, 0.15, 0.14.", "The electrons with a U may settle in several states, and this is the lowest that a search found in this cell.", "The band gap is indirect, from the zone-boundary point k = (0.5, 0.5, 0) to the zone-boundary point k = (1, 0, 0). Both edges of the gap belong to the majority spin. The least direct gap within one spin lies at a point near k = (0, 0.67, 0). Here k is in the reciprocal axes of the conventional cell.", "A U works against bonds between atoms of Mo or W, and favours moments in their place. In our tests the U stretched the Mo–Mo pairs of four halides 0.6 to 0.7 Å beyond their measured lengths, which r²SCAN alone missed by 0.2 to 0.3. It stretched two other crystals' by 0.2, and left several as they were. In this crystal, atoms of Mo or W have moments, and their polyhedra share edges or faces. Not all such neighbours really bond. But if these do, their moments, their couplings and the gap may be false, and a form with shorter bonds may be more stable. An oxide may also seem much more stable than it is: of 36 with such moments, the U lowered the energy above the hull in 28, and by over 100 meV per atom in 11."]}, "run_times": {"relaxation_and_ground_state": ["The learned potential PET-MAD, first guess at the structure, which DFT may not use (18 atoms): 14 s on 4 vCPUs (Intel Xeon).", "r²SCAN+U single point, 16 runs (18 atoms): from 8 s (36 k-points, light settings) to 81 s (192 k-points, spin-polarised) on 4 vCPUs, summing to 6.7 min.", "r²SCAN+U single point, 12 runs (spin-polarised): from 8 s (36 atoms, 24 k-points, light settings) to 2.9 min (72 atoms, 48 k-points) on 16 vCPUs, summing to 6.3 min.", "r²SCAN+U search for the lowest filling of the orbitals, 3 runs (18 atoms, 12 k-points, spin-polarised, light settings): 8 s to 3.1 min each on 4 vCPUs, summing to 4.2 min.", "r²SCAN+U relaxation (18 atoms, 90 k-points, spin-polarised, 11 steps): 2.8 min on 4 vCPUs (Intel Xeon Platinum 8488C).", "r²SCAN+U relaxation, 2 runs (18 atoms, spin-polarised): 11 s (30 k-points, 7 steps) and 15 s (75 k-points, 2 steps) on 16 vCPUs.", "r²SCAN+U single point with band energies, 2 runs (18 atoms, 192 k-points, spin-polarised): 22 s (bands at 26 k-points) and 78 s (bands at 97 k-points) on 16 vCPUs (Intel Xeon).", "r²SCAN+U single point with band energies (18 atoms, 192 k-points, bands at 8 k-points, spin-polarised): 50 s on 4 vCPUs (Intel Xeon 6975P-C).", "Together these used 3.2 vCPU-hours."]}}